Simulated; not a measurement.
{"formula": "Nb2PtSe2S4", "space_group": "C2/m", "property": "electric field gradients and quadrupole couplings", "method": {"name": "r²SCAN+rVV10", "program": "dft", "known_error": "In our tests on 74 crystals, 83 quadrupole couplings of various elements lay typically 10% from the measured ones, and within 25% four times in five, though small ones can be far off."}, "notes": ["The gradients are for atoms at rest. Vzz is the tensor's principal value of largest size. A coupling is the size of eQVzz/h, for the isotope's tabulated quadrupole moment Q (Stone, IAEA, INDC(NDS)-0833, 2021). A site's number counts its element's sites in the structure's order.", "Spin–orbit coupling is left out, which can move the gradients at and beside Pt. In our tests it moved some heavy elements' by next to nothing, and Bi's in Bi₂Se₃ by over half."], "caution": "Some of these results are doubtful; see the notes after them.", "values": {"sites": {"Pt": {"Vzz_1e21_V_per_m2": null}, "Nb": {"Vzz_1e21_V_per_m2": 4.75, "asymmetry": 0.79, "Vzz_axis": "at 77° to its shortest bond (to S)", "isotope": "93Nb", "quadrupole_coupling_size_MHz": 36.8, "highest_NQR_line_MHz": 5.8}, "Se": {"Vzz_1e21_V_per_m2": -3.68, "asymmetry": 0.56}, "S1": {"Vzz_1e21_V_per_m2": 7.28, "asymmetry": 0.88, "isotope": "33S", "quadrupole_coupling_size_MHz": 12.2, "highest_NQR_line_MHz": 6.86}, "S2": {"Vzz_1e21_V_per_m2": 6.81, "asymmetry": 0.03, "isotope": "33S", "quadrupole_coupling_size_MHz": 11.4, "highest_NQR_line_MHz": 5.71}}}, "structure": {"cell": {"a": 12.131, "b": 3.303, "c": 10.101, "beta": 115.55}, "sites": [["Pt", "2a", 0, 0, 0], ["Nb", "4i", 0.3243, 0, 0.7177], ["Se", "4i", 0.3447, 0, 0.4578], ["S", "4i", 0.0089, 0, 0.236], ["S", "4i", 0.2127, 0, 0.1229]], "relaxed_in": "r²SCAN+rVV10", "starting_structure": "a calculated one from the Open Quantum Materials Database"}, "ground_state": {"method": "r²SCAN+rVV10", "program": "dft", "energy_above_hull_meV_per_atom": 38, "magnetic_order": "none"}, "notes_on_the_results": {"notes": ["In 10²¹ V/m², Vzz comes out as +10.8 (asymmetry 0.48) at Pt. That isn't given as a value, since it's what is left of large parts that cancel, on which our codes have disagreed.", "By Löwdin's projections, Nb's d orbitals hold 3.95 electrons, and dxy + dx²−y² − (dxz + dyz)/2 − dz² is 0.00, with z along the axis of Vzz. These counts move charge from anions to cations, so they compare only between sites with like neighbours, and to about 0.03 electron. A positive imbalance makes Vzz more positive, but uneven p orbitals, which aren't counted, often outweigh it.", "At Se, S1 and S2, a coarser mesh of k-points may change the gradient by up to a quarter, or by 0.04 × 10²¹ V/m² where it is small.", "Where the asymmetry is near 1, Vzz's sign and axis say little."]}, "run_times": {"this_property": ["r²SCAN+rVV10 single point with electric field gradients, 2 runs (9 atoms): 19 s (1,152 k-points) and 34 s (2,541 k-points) on 16 vCPUs (AMD EPYC).", "r²SCAN+rVV10 single point (9 atoms, 480 k-points): 16 s on 16 vCPUs (AMD EPYC).", "Together these used 18 vCPU-minutes."]}}